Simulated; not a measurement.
{"step": "CCHC(CC)CHCHCC* → CCHCCHCHCC* + C2*", "covered_by": "O*, 8 in the cell, or 7.9 a nm²", "face": "Ru(0001)", "about": "Part of a network of reactions for the thermal atomic layer deposition of Ru on itself. The slab was cut from the crystal at rev-vdW-DF2's lattice (a = 2.711, c = 4.276 Å), and is 6.4 Å thick, with its lowest 50% of atoms held. In rev-vdW-DF2's tests of this slab with Cl, CO and an adatom, a finer k-mesh than the energies' moved an energy of adsorption by up to 0.01 eV (0.5%), a wider cell (where the site was the same) by 0.01 eV (0.6%), and more held layers by 0.07 eV (3.3%), where the percentages are of those energies' mean size.", "method": "Plane-wave PAW DFT in our DFT code. rev-vdW-DF2 made the structures and vibrations, from starts that learned potentials proposed, and r²SCAN+rVV10, optB88-vdW and RPBE are single points on those structures. optB88-vdW is close kin to rev-vdW-DF2, so their agreement shows little. RPBE has no dispersion, so it binds large fragments too weakly, to the slab and to each other. A star marks what is adsorbed. Energies are electronic, with no zero-point energy unless they say so. PET-MAD ran with D3 dispersion. The slab is Ru64, with its lowest 32 atoms held, in a cell of 1.02 nm² by 25 Å, with a dipole correction. Its k-mesh is 2×2 shifted for structures and 3×3 shifted for energies, which are extrapolated from a Gaussian smearing of 0.2 eV. Each energy had a search for lower electronic states. rev-vdW-DF2's also tested for a magnet, and the other methods have spin only where it found one. In a bond or a structure the slab's atoms are marked (s) and the layer's (l), and z is from the slab's highest atom under the layer alone. Atoms count as bonded within 1.22 times the sum of their covalent radii plus 0.1 Å, and hollows of different stacking aren't told apart. Wavenumbers are with the slab held still, so by the reduced mass the stretch of a bond to one of its atoms is too low, by up to about half where that atom is much the lighter. The layer is held still too, so the stretch of a heavy atom's bond to one of its light atoms can be several times too low. The layer's copies are spectators, and whatever the equation names is added to them. Every structure has that same count, which stay whole on the slab but are arranged anew, and its energy is taken against the layer alone, as its own search arranged it, which needn't be the lowest way. What is added can squeeze the spectators into the rest of a small cell, which can cost more than on a wide face at this coverage. Only a metal atom that is added, bare or in a complex, may bond to spectators, and not if one of its ligands is their like. Any other bond to one counts as another species, and so as another step. Whether such a layer would form, or last at a process's temperature, isn't tested here. Each reactant and product is at its lowest found, in a cell of its own with the whole layer.", "the_layer_alone_in_rev-vdW-DF2": {"copies_by_their_bonds": {"O to 3 Ru": 8}}, "search": "The learned potential PET-MAD began 18 scans and 40 guesses with the bonds half made, tried tops in 112 further arrangements of the spectators, and refined the lowest. DFT tried 3 of its lowest paths, and a lower one may exist. Moves between sites, of the spectators too, are taken to be faster than the step.", "known_errors": ["Against 15 barriers of small molecules on Ru, Rh, Ir and NiAl, derived from measurements (three are those of functionals that match molecular beams, one of them RPBE), the mean absolute error was 0.41 eV (46% of the mean size) in rev-vdW-DF2, 0.50 (55%) in r²SCAN+rVV10, 0.35 (39%) in optB88-vdW and 0.16 (18%) in RPBE. On average rev-vdW-DF2 put the 7 from the gas 0.56 eV (77%) too low, the 5 splittings on the surface 0.29 eV (31%) too low and the 3 recombinations 0.28 eV (22%) too high. In rev-vdW-DF2, 29 differences between them of over 0.2 eV (0.87 on average) were 58% off, and 86% had the right sign. So rev-vdW-DF2 missed our pass mark (0.2 eV and 25%, with differences under 50% off and 85% right in sign). RPBE met it. Trends between faces are barely tested. No measured case had a halogen, a precursor or a large ligand, or was on Mo or a silicide.", "That check is of clean faces. Among spectators only two values were checked, water's binding among O on Ru and CO's barrier to burning among O on Rh (with 0.44 of a layer, against the measured 0.5), and the mean absolute error was 0.18 eV (20% of the mean size) in rev-vdW-DF2, 0.33 (37%) in r²SCAN+rVV10, 0.18 (21%) in optB88-vdW and 0.27 (30%) in RPBE. These are too few for a pass.", "A lower arrangement may exist. A fragment that is no step's reactant has seldom had such a start.", "Of 161 random states and tops on covered faces, a search twice as long from another seed found one lower by over 0.1 eV for 29 (18%), by 1.12 eV at most, and only a higher one for 25. It found one for 1 of the 2 that had none.", "In 14 random cases with no spin in the narrower cells, VASP's r²SCAN+rVV10 gave the saddles' heights over their two ends within 0.008 eV of this program's on average (1.0% of their mean size), and 0.04 eV at worst."], "outcome": "The top is a saddle that was converged on DFT's forces, with a negative curvature along its mode. DFT relaxations from its two sides gave the structures before and after it. Those could stop at 0.05 eV/Å, so either may be a shelf and no true minimum.", "top_above_the_reactants_eV": {"covered": {"rev-vdW-DF2": 1.55, "r²SCAN+rVV10": 1.65, "optB88-vdW": 1.54, "RPBE": 1.45, "range": "0.20 eV, 13% of their mean size (0.11 eV without RPBE)"}, "clean": {"rev-vdW-DF2": 1.31, "r²SCAN+rVV10": 1.43, "optB88-vdW": 1.23, "RPBE": 1.04}}, "top_above_the_products_eV": {"covered": {"rev-vdW-DF2": 0.8, "r²SCAN+rVV10": 1.0, "optB88-vdW": 0.68, "RPBE": 0.62, "range": "0.38 eV, 49% of their mean size (0.32 eV without RPBE)"}, "clean": {"rev-vdW-DF2": 1.17, "r²SCAN+rVV10": 1.39, "optB88-vdW": 1.08, "RPBE": 0.98}}, "reaction_energy_eV": {"covered": {"rev-vdW-DF2": 0.74, "r²SCAN+rVV10": 0.66, "optB88-vdW": 0.86, "RPBE": 0.83, "range": "0.20 eV, 26% of their mean size (0.20 eV without RPBE)", "signs": "agree"}, "clean": {"rev-vdW-DF2": 0.14, "r²SCAN+rVV10": 0.03, "optB88-vdW": 0.16, "RPBE": 0.06}}, "rise_of_the_top_from_the_clean_face_eV": {"rev-vdW-DF2": 3.32, "r²SCAN+rVV10": 3.48, "optB88-vdW": 3.29, "RPBE": 3.47, "range": "0.19 eV, 6% of their mean size (0.19 eV without RPBE)", "signs": "agree"}, "rates": {"about": "By transition-state theory, at kT/h over the highest in free energy of the top and the two sides, with no tunnelling, diffusion or count of equivalent paths. Where two fragments meet, a constant is per site, and is to be multiplied by both coverages. The adsorbate's atoms vibrate harmonically on a rigid slab, with imaginary modes and those under 50 cm⁻¹ raised to that, which understates the entropy of what is loosely bound. They leave out the layer's own vibrations and the entropy of its arrangements.", "°C": [200, 300, 400], "forward": {"rev-vdW-DF2_zero_point_change_to_the_top_eV": -0.07, "rev-vdW-DF2_prefactor_over_the_top_at_300_°C_per_s": "8.6e+12", "log10_rate_constant_per_s": {"rev-vdW-DF2": [-2.9, 0.0, 1.9], "r²SCAN+rVV10": [-4.0, -1.0, 1.1], "optB88-vdW": [-2.8, 0.0, 2.0], "RPBE": [-1.8, 0.8, 2.6], "range": [2.2, 1.8, 1.5], "range_without_RPBE": [1.2, 1.0, 0.9]}}, "backward": {"rev-vdW-DF2_zero_point_change_to_the_top_eV": -0.02, "rev-vdW-DF2_prefactor_over_the_top_at_300_°C_per_s": "6.9e+12", "log10_rate_constant_per_s": {"rev-vdW-DF2": [4.5, 5.9, 7.0], "r²SCAN+rVV10": [2.4, 4.2, 5.5], "optB88-vdW": [5.8, 7.0, 7.9], "RPBE": [6.4, 7.5, 8.3], "range": [4.0, 3.3, 2.8], "range_without_RPBE": [3.4, 2.8, 2.4]}}}, "in_rev-vdW-DF2": {"apart": {"CCHC(CC)CHCHCC*": "C to 3 Ru (×3); C to 1 Ru (×2); C to 2 Ru", "C2*": "C to 3 Ru (×2)", "CCHCCHCHCC*": "C to 3 Ru (×3); C to 2 Ru; C to 1 Ru (×3)"}, "along_the_path": {"before": {"eV_against_the_top_on_the_structures_mesh": -1.55, "parting_C7–C8_Å": 1.43, "bonded": "C to 3 Ru (×3); C to 1 Ru (×2); C to 2 Ru"}, "top": {"eV_against_the_top_on_the_structures_mesh": 0.0, "parting_C7–C8_Å": 2.1, "bonded": "C to 3 Ru (×4); C to 1 Ru (×2)"}, "after": {"eV_against_the_top_on_the_structures_mesh": -0.11, "parting_C7–C8_Å": 2.55, "bonded": "C to 3 Ru (×4); C to 1 Ru (×2)"}}, "at_the_top": {"bonds_to_the_slab_Å": {"C1–Ru(s)": [1.98, 2.04, 2.07], "C2–Ru(s)": [2.05], "C7–Ru(s)": [2.22], "C8–Ru(s)": [1.99, 2.09, 2.12], "C9–Ru(s)": [2.02, 2.13, 2.19], "C12–Ru(s)": [1.96, 2.01, 2.08]}, "own_bonds_Å": {"C1–C2": 1.35, "C2–C3": 1.39, "C3–C5": 1.38, "C5–C7": 1.42, "C8–C9": 1.35, "C7–C10": 1.38, "C10–C12": 1.42}, "bader_charge_e": -1.41, "bader_charges_e": {"C1": -0.36, "C2": -0.19, "C3": 0.07, "C5": 0.03, "C7": -0.11, "C8": -0.4, "C9": -0.32, "C10": 0.05, "C12": -0.39}, "work_function_eV": {"the_layer_alone": 6.06, "with_it": 4.99}, "wavenumbers_cm-1": "196i 132 192 246 290 301 347 388 397 424 459 460 474 476 514 519 527 579 600 724 731 795 905 948 1065 1100 1183 1277 1337 1359 1438 1481 1594 3031 3038 3059", "to_the_nearest_spectators_Å": ["C1–O(l) 2.63", "C12–O(l) 2.64", "C12–O(l) 2.72"], "structure_Å": "C1 0.00 0.00 1.25; C2 0.09 1.15 1.94; C3 0.19 1.72 3.21; H4 -0.13 1.11 4.06; C5 0.79 2.93 3.44; H6 0.93 3.26 4.48; C7 1.40 3.74 2.45; C8 -0.05 4.73 1.31; C9 -1.17 5.49 1.40; C10 2.53 4.51 2.62; H11 3.12 4.65 3.53; C12 2.89 4.86 1.30; Ru(s) -1.30 -0.78 -0.02; Ru(s) 1.43 -0.79 0.04; Ru(s) 0.11 1.60 -0.06; Ru(s) 1.39 3.89 0.24; Ru(s) -1.39 3.85 -0.03; Ru(s) 0.10 6.33 -0.08; Ru(s) -2.53 6.25 0.11; Ru(s) 4.16 3.95 0.04; Ru(s) 2.82 6.31 -0.01; O(l) -2.63 0.09 1.18; O(l) 1.46 7.08 1.24; O(l) 5.60 4.69 1.22"}}, "run_times": ["a search for a fragment's layers with the learned potential PET-MAD (82 atoms): 707 s on 16 vCPUs (AMD EPYC).", "anneals by molecular dynamics, and relaxations with a learned potential, and not DFT (72 atoms): 100 s on one shared H100.", "relaxations with a learned potential, and not DFT (72 atoms): 1 s on one shared H100.", "rev-vdW-DF2 relaxation of a slab in our DFT code, 5 runs (72 atoms): 32 to 132 s each on 16 vCPUs (AMD EPYC, Intel Xeon).", "rev-vdW-DF2 single point on a slab in our DFT code, with a search for lower electronic states, 4 runs (72 to 84 atoms): 24 to 323 s each on 16 vCPUs (AMD EPYC).", "a search for a fragment's poses with the learned potential PET-MAD (76 atoms): 431 s on 16 vCPUs (AMD EPYC).", "a search for a step's saddles with the learned potential PET-MAD, 2 runs (76 to 84 atoms): 618 to 1,401 s each on 16 vCPUs (AMD EPYC, Intel Xeon).", "a search for a fragment's poses among spectators with the learned potential PET-MAD (84 atoms): 331 s on 16 vCPUs (Intel Xeon).", "rev-vdW-DF2 search for a saddle and its ends in our DFT code, with the learned potential PET-MAD choosing the steps (84 atoms): 1,096 s on 16 vCPUs (Intel Xeon).", "r²SCAN+rVV10 single point on a slab in our DFT code, with a search for lower electronic states, 2 runs (72 to 84 atoms): 116 to 161 s each on 16 vCPUs (AMD EPYC).", "optB88-vdW single point on a slab in our DFT code, with a search for lower electronic states, 2 runs (72 to 84 atoms): 36 to 69 s each on 16 vCPUs (AMD EPYC).", "RPBE single point on a slab in our DFT code, with a search for lower electronic states, 2 runs (72 to 84 atoms): 41 to 47 s each on 16 vCPUs (AMD EPYC).", "rev-vdW-DF2 force constants of an adsorbate by finite differences in our DFT code, 2 runs (84 atoms): 510 to 2,687 s each on 16 vCPUs (AMD EPYC, Intel Xeon)."]}